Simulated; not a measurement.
{"formula": "Cs3Y3NpSe8", "space_group": "R-3m", "property": "refractive index and optical absorption", "method": {"name": "r²SCAN+rVV10 by independent particles, moved to HSE06's gap, without excitons, local fields, phonons or spin–orbit coupling", "program": "dft", "known_error": "We have no test on magnets, and in our tests on 54 other crystals with direct gaps over 1.2 eV, it missed the refractive index measured below the gap by 3% on average."}, "notes": ["In a magnet one shift for all transitions is crude, and those within an ion's own shell, which colour many such crystals, are missing. With Np, spin–orbit coupling could lower the edge by anything from almost nothing to about 1.2 eV, and no value from this spectrum is corrected for that. If p, d or f levels of Np form a band edge, spin–orbit coupling mixes them, which can brighten a weak or forbidden transition, though not one that parity forbids, and can shrink the spread between polarisations. r²SCAN+rVV10 misplaces the f levels of Np, so the transitions from or to them are unreliable.", "Spin–orbit coupling, which is left out, splits a partly filled f shell, and may change the gap and this spectrum markedly.", "The onsets share the error of HSE06's gap. We have no test on such magnets, and in our tests on four magnetic dioxides of actinides HSE06 missed the measured gap by 0.3 eV on average.", "Coordinates of k are in the reciprocal axes of the conventional cell.", "The remaining notes are on the crystal's structure and ground state.", "A partly filled 5f shell has several states in r²SCAN, and a calculation can end in one that is up to 0.1 eV per atom above the lowest, with another gap and another ranking of the magnetic orders.", "The ground state's moments on neptunium are the spins alone, without the orbital moments that spin–orbit coupling brings. The real moments on neptunium, and their order, may be quite different, or they may vanish.", "r²SCAN puts the filled 5f levels of neptunium too high and the empty ones too low, so the real gap may be much wider than r²SCAN's.", "With spin–orbit coupling a gap in r²SCAN+rVV10 is usually too narrow, so it needn't be nearer the real one than the gap without.", "r²SCAN+rVV10 can choose the wrong magnetic order, or give one to a crystal that really has none."], "structure": {"cell": {"a": 8.339, "c": 25.317}, "sites": [["Cs", "9d", 0.5, 0, 0.5], ["Y", "9e", 0.5, 0, 0], ["Np", "3a", 0, 0, 0], ["Se", "6c", 0, 0, 0.2716], ["Se", "18h", 0.1649, 0.8351, 0.0614]], "relaxed_in": "r²SCAN+rVV10", "starting_structure": "a calculated one from the Alexandria database"}, "values": {"refractive_index_at_long_wavelengths": 2.23, "electronic_permittivity": 4.95, "refractive_index_at_589_nm": 2.37, "refractive_index_at_589_nm_by_polarisation": {"across c": 2.44, "along c": 2.24}, "birefringence_at_long_wavelengths": 0.127, "birefringence_at_589_nm": 0.194, "abbe_number": null, "onset_of_direct_absorption_at_1_per_μm_eV": 2.54, "onset_above_band_gap_eV": 0.3, "onset_of_direct_absorption_at_10_per_μm_eV": 3.33, "direct_absorption_at_589_nm_per_μm": 0, "efficiency_of_an_ideal_solar_cell_0.5_μm_thick_by_direct_absorption_percent": 10.5}, "ground_state": {"method": "r²SCAN+rVV10", "program": "dft", "energy_above_hull_meV_per_atom": 1, "magnetic_order": "ferromagnetic"}, "notes_on_the_results": {"notes": ["Every transition is moved up by 0.90 eV, which makes the least direct gap 2.38 eV, as in HSE06. The band gap in HSE06 is 2.24 eV, and without a phonon or the flip of a spin nothing is absorbed between the two.", "The transition across r²SCAN+rVV10's least direct gap, at the zone-boundary point k = (0, 0.5, 1), is forbidden or nearly so: its Kane energy 2|p|²/m is under 0.01 eV. The first transition at that point whose mean Kane energy is 1 eV or more lies 1.58 eV higher.", "Some polarisation reaches 1 per μm at 2.52 eV, and at 2.68 eV all of them do, a spread of 0.16 eV. By axis, it is first reached at 2.52 eV across c and 2.68 eV along c.", "Up to 9 eV, the mean ε₂, smoothed by 0.1 eV, has peaks of 5.9 at 4.7 eV and 7.0 at 7.5 eV.", "The mean index rises by 0.1918 from 656 to 486 nm, for an Abbe number of 7.2, which doesn't count, since the crystal absorbs at or near those wavelengths.", "Sunlight (AM1.5G) offers 10.0 mA/cm² above the band gap of 2.24 eV, of which a film 500 nm thick on a mirror, with no reflection at its front, absorbs 5.9 by direct transitions. With only the radiative loss of a perfect absorber with that gap, a film's efficiency would be 10.5%."]}, "run_times": {"this_property": ["HSE06 single point with band energies (15 atoms, 16 k-points, bands at 5 k-points, spin-polarised): 12 min on 16 vCPUs (Intel Xeon).", "HSE06 single point with band energies (15 atoms, 16 k-points, bands at 5 k-points, spin-polarised): 11 min on 32 vCPUs (Intel Xeon).", "PBEsol+U single point, 2 runs (15 atoms, 6 k-points, spin-polarised): 34 s to 1.9 min each on 4 vCPUs (Intel Xeon).", "PBEsol+U search for the lowest filling of the orbitals (15 atoms, 6 k-points, spin-polarised, light settings): 45 s on 4 vCPUs (Intel Xeon).", "r²SCAN+rVV10 single point with independent-particle optics (15 atoms, 84 k-points, 114 empty bands, k·p interpolation between the k-points, spin-polarised): 22 min on 32 vCPUs (Intel Xeon).", "r²SCAN+rVV10 single point with independent-particle optics (15 atoms, 84 k-points, 1 k-point for the optics, 52 empty bands, spin-polarised): 6.9 min on 16 vCPUs (Intel Xeon).", "Together these used 23 vCPU-hours."]}}